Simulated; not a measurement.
{"material": "amorphous Al₇₉Ti₂₁ oxide", "family": "silicate glasses and oxynitrides", "design": {"base": "Al", "second": "Ti", "second_percent": 21, "third": null, "third_percent": 0, "fourth": null, "fourth_percent": 0, "nitrogen": 0}, "nominal_atomic_percent": {"Al": 30.33, "O": 61.61, "Ti": 8.06}, "method": "One cell of this glass, which learned potentials quenched from the melt and DFT then relaxed. One cell's values scatter about the glass's. Springs kept the hot anions from pairing. So fast a quench leaves more disorder than a real glass has, and the composition may really crystallise or unmix. VASP then calculated the cells in r²SCAN+rVV10 at one k-point, without spin. A cell counts as relaxed if no force is over 0.15 eV/Å. A learned potential proposes how the ions follow a strain or a field, and directions in which it slides are pinned. That can leave one cell's modulus a fifth too high. The moduli are Voigt's averages, an upper bound. Neighbours are counted within 1.32 times the cation's usual distance to its three nearest anions, and their means are over the cations. The mean bond length averages each kind of bond's median. The formation energy is from the elements' crystals and molecules, whose runs had their own cutoff and k-meshes, with no correction. The electrons' responses are plain r²SCAN's. The spectrum is of independent electrons on a finer mesh, with the empty bands raised by HSE06's shift. Tauc's line is fitted where α is 30,000 to 200,000 per cm, and no gap is given where it ends well below the cells' lowest transitions. The index is at 633 nm, from ε∞ in a finite field, with that spectrum's dispersion.", "check_against_measurements": {"summary": "Against measurements on dense films and bulk glasses of oxides and oxynitrides, this method's mean error, and its root-mean-square error in a change, were: density 1% low and 5% (45 cases); Young's modulus 18% low and 21% (29 cases); index 1% high and 3% (34 cases); dielectric constant κ 3% low and 37% (76 cases); Tauc gap 13% low and 23% (31 cases, and 1 with no value). Over amorphous materials of all sorts, they were 1% high and 2% for 50 bond lengths, and 1% high and 13% for 53 coordination numbers. No formation energy or thermal conductivity was compared.", "properties": {"density": {"bar": "met", "least_change_taken_as_resolved": "12%"}, "Young's modulus": {"bar": "missed, with an error in a change of 21% (23% among films), against a bar of 11% and 64% for predicting no change", "least_change_taken_as_resolved": "26%"}, "refractive index": {"bar": "missed, with an error in a change of 4.1% among films, against a bar of 3.5% and 19% for predicting no change", "least_change_taken_as_resolved": "7%"}, "dielectric constant κ": {"bar": "missed, with an error in a change of 37% (45% among films), against a bar of 15% and 90% for predicting no change", "least_change_taken_as_resolved": "45%"}, "Tauc gap": {"bar": "missed, with an error in a change of 23%, against a bar of 9% and 39% for predicting no change", "least_change_taken_as_resolved": "26%"}, "mean bond length": {"bar": "missed, with an error in a change of 2.7% among films, against a bar of 2% and 22% for predicting no change", "least_change_taken_as_resolved": "4%"}, "mean coordination number": {"bar": "missed, with an error in a change of 13% (15% among films), against a bar of 10% and 69% for predicting no change", "least_change_taken_as_resolved": "17%"}}}, "atoms_in_the_cell": {"Al": 30, "O": 61, "Ti": 8}, "density_g_per_cm3": 3.438, "youngs_modulus_gpa": 178.769, "mean_coordination": 5.026, "mean_bond_length_angstrom": 1.853, "formation_energy_ev_per_atom": -3.262, "static_dielectric_constant": 11.682, "refractive_index": 1.855, "tauc_gap_ev": 4.572, "bulk_modulus_gpa": 147.533, "shear_modulus_gpa": 68.861, "electronic_dielectric_constant": 3.344, "hse06_gap_between_levels_at_gamma_ev": 4.329, "failures": [], "structure_from_the_learned_potential": {"cubic_cell_side_angstrom": 10.155, "positions_angstrom": {"Al": [[6.406, 9.298, 8.666], [4.878, 8.026, 1.453], [1.545, 1.275, 9.443], [8.427, 0.843, 9.913], [6.715, 2.682, 0.835], [3.25, 5.891, 0.071], [7.485, 7.817, 3.575], [1.752, 9.943, 4.962], [5.158, 0.981, 6.467], [2.66, 2.372, 6.546], [4.703, 0.954, 10.032], [1.626, 7.613, 6.516], [1.603, 4.587, 5.457], [8.269, 8.244, 0.467], [1.642, 8.365, 0.62], [9.586, 5.997, 7.186], [2.502, 7.167, 3.482], [9.925, 6.512, 2.372], [9.87, 3.325, 1.043], [6.631, 7.047, 5.989], [10.083, 0.301, 2.251], [1.486, 4.346, 8.771], [4.678, 6.972, 7.714], [6.703, 2.476, 4.036], [6.542, 0.062, 1.692], [2.996, 0.719, 2.05], [2.976, 9.657, 7.769], [3.352, 3.241, 0.624], [6.355, 5.146, 2.73], [9.931, 6.152, 9.829]], "O": [[4.039, 7.924, 3.066], [9.203, 0.145, 6.805], [8.076, 6.578, 9.804], [2.425, 1.303, 7.928], [1.346, 9.388, 6.745], [1.778, 3.811, 7.103], [5.846, 0.944, 4.82], [1.36, 1.521, 5.467], [2.919, 3.353, 4.99], [9.853, 5.125, 1.241], [3.725, 0.036, 6.124], [5.773, 6.455, 1.621], [6.586, 4.332, 8.604], [9.518, 6.088, 3.995], [3.378, 4.858, 1.573], [8.219, 9.332, 9.059], [8.495, 7.572, 2.179], [6.836, 6.252, 4.148], [4.629, 10.129, 1.468], [4.568, 2.573, 6.951], [1.765, 9.384, 9.18], [5.022, 2.663, 0.329], [10.038, 7.584, 7.74], [7.817, 8.419, 5.234], [4.808, 6.254, 9.316], [1.451, 9.986, 1.517], [10.072, 7.923, 0.192], [7.758, 3.945, 3.369], [8.307, 1.564, 4.663], [8.451, 2.546, 0.334], [9.849, 4.915, 8.519], [2.997, 1.385, 0.257], [2.986, 2.512, 2.35], [6.824, 4.413, 1.133], [5.245, 5.746, 6.532], [6.345, 9.072, 3.065], [6.611, 0.911, 10.063], [0.005, 2.144, 2.454], [1.576, 6.034, 9.606], [10.115, 3.786, 4.996], [2.412, 5.496, 4.046], [5.282, 3.906, 3.504], [4.627, 9.938, 8.693], [1.072, 3.027, 10.058], [6.395, 8.652, 0.441], [5.245, 8.14, 5.399], [0.176, 0.003, 3.951], [0.929, 6.024, 6.229], [6.664, 1.726, 2.371], [8.555, 10.061, 1.373], [1.303, 7.335, 2.214], [6.258, 7.793, 7.694], [3.33, 7.683, 0.58], [6.628, 0.326, 7.209], [2.021, 8.122, 4.854], [3.051, 0.135, 3.717], [3.2, 4.226, 9.308], [3.143, 7.742, 7.471], [10.028, 0.832, 9.252], [8.06, 5.885, 6.37], [6.89, 3.474, 5.704]], "Ti": [[10.093, 1.982, 4.403], [4.694, 9.322, 4.265], [8.475, 4.874, 4.735], [7.831, 0.069, 5.77], [5.795, 4.033, 7.004], [3.474, 3.99, 3.343], [6.495, 5.644, 9.961], [10.13, 9.355, 8.169]]}}, "structure_relaxed_by_dft": {"cubic_cell_side_angstrom": 10.155, "positions_angstrom": {"Al": [[6.41, 9.3, 8.669], [4.875, 8.03, 1.452], [1.55, 1.286, 9.442], [8.426, 0.843, 9.908], [6.711, 2.683, 0.826], [3.247, 5.889, 0.071], [7.464, 7.825, 3.57], [1.742, 9.942, 4.96], [5.165, 0.984, 6.47], [2.666, 2.377, 6.55], [4.698, 0.954, 10.027], [1.624, 7.616, 6.512], [1.602, 4.582, 5.457], [8.266, 8.242, 0.47], [1.641, 8.352, 0.614], [9.593, 6.001, 7.182], [2.504, 7.164, 3.478], [9.923, 6.512, 2.381], [9.859, 3.324, 1.047], [6.643, 7.051, 5.994], [10.077, 0.297, 2.247], [1.476, 4.345, 8.777], [4.679, 6.968, 7.71], [6.696, 2.484, 4.032], [6.543, 0.066, 1.692], [2.99, 0.711, 2.046], [2.982, 9.656, 7.766], [3.362, 3.241, 0.635], [6.355, 5.147, 2.731], [9.921, 6.155, 9.829]], "O": [[4.04, 7.925, 3.068], [9.217, 0.139, 6.798], [8.072, 6.575, 9.809], [2.426, 1.304, 7.928], [1.355, 9.391, 6.743], [1.781, 3.815, 7.108], [5.844, 0.964, 4.822], [1.36, 1.519, 5.472], [2.928, 3.354, 4.994], [9.844, 5.12, 1.247], [3.737, 0.032, 6.121], [5.783, 6.464, 1.624], [6.596, 4.331, 8.605], [9.536, 6.068, 4.001], [3.404, 4.867, 1.585], [8.224, 9.331, 9.058], [8.492, 7.571, 2.188], [6.839, 6.251, 4.146], [4.623, 10.122, 1.464], [4.576, 2.577, 6.953], [1.768, 9.379, 9.179], [5.022, 2.662, 0.319], [10.032, 7.591, 7.737], [7.825, 8.423, 5.223], [4.801, 6.241, 9.31], [1.448, 9.979, 1.517], [10.066, 7.921, 0.198], [7.765, 3.951, 3.36], [8.301, 1.563, 4.658], [8.445, 2.547, 0.326], [9.848, 4.919, 8.517], [2.994, 1.389, 0.267], [2.979, 2.507, 2.358], [6.81, 4.41, 1.132], [5.258, 5.743, 6.53], [6.337, 9.087, 3.066], [6.607, 0.907, 10.062], [10.146, 2.139, 2.448], [1.568, 6.04, 9.615], [10.113, 3.773, 5.005], [2.403, 5.491, 4.042], [5.288, 3.891, 3.506], [4.627, 9.939, 8.687], [1.051, 3.023, 10.053], [6.396, 8.655, 0.439], [5.257, 8.14, 5.395], [0.171, 0.002, 3.95], [0.934, 6.027, 6.227], [6.663, 1.731, 2.367], [8.548, 10.057, 1.372], [1.303, 7.335, 2.214], [6.259, 7.791, 7.7], [3.329, 7.68, 0.582], [6.632, 0.32, 7.206], [2.02, 8.124, 4.847], [3.047, 0.136, 3.719], [3.185, 4.225, 9.327], [3.147, 7.743, 7.463], [10.036, 0.817, 9.27], [8.067, 5.894, 6.367], [6.904, 3.491, 5.693]], "Ti": [[10.095, 1.981, 4.409], [4.685, 9.33, 4.275], [8.474, 4.871, 4.737], [7.836, 0.072, 5.767], [5.807, 4.033, 7.006], [3.476, 3.989, 3.344], [6.488, 5.65, 9.966], [10.138, 9.362, 8.172]]}}, "run_times": ["melt and quench on the learned potential PET-MAD-S 1.6 (with VASP's single points, to correct its pressure), 6 runs (99 atoms): 5,921 to 7,774 s each on 4 vCPUs (AMD EPYC, Intel Xeon).", "r²SCAN+rVV10 relaxation in VASP, 6 runs (99 atoms): 251 to 906 s each on 16 vCPUs (AMD EPYC, Intel Xeon).", "r²SCAN response to a field in VASP, 4 runs (99 atoms): 736 to 1,298 s each on 16 vCPUs (AMD EPYC).", "r²SCAN+rVV10 force constants in VASP, 4 runs (99 atoms): 446 to 760 s each on 16 vCPUs (AMD EPYC).", "r²SCAN+rVV10 elastic constants in VASP, 6 runs (99 atoms): 603 to 1,021 s each on 16 vCPUs (AMD EPYC, Intel Xeon).", "HSE06 levels in VASP, 4 runs (99 atoms): 132 to 242 s each on 16 vCPUs (AMD EPYC).", "r²SCAN optical spectrum in VASP, 4 runs (99 atoms): 271 to 696 s each on 16 vCPUs (AMD EPYC, Intel Xeon)."]}